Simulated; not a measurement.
{"subject": "Diffusion of H as an interstitial along the coincidence interface of B20 CoSi(001) with N-terminated TiN(111)", "series": ["Interstitials diffusing along the coincidence interface of B20 CoSi(001) with N-terminated TiN(111), in which the moving element changes", "Diffusion of H as an interstitial along interfaces of CoSi (B20), in which the liner or cap changes"], "method": "Plane-wave PAW r²SCAN, at a cutoff of 510 eV, with no spin–orbit coupling, zero-point energy, tunnelling or entropy. The periodic cell has 249 sites and one defect, 8.8 Å from its images. Its size is fixed, as are the atoms at its second interface, 13.5 Å away through the CoSi and 8.8 Å on the other side. The perfect crystal's cell has 128 sites, and meshes that are about as dense. A learned potential proposed the defect's forms and the hops between them, some of several atoms at once, from 4.5 Å into the CoSi, where heights are negative, to 1.0 Å beyond the interface. The guest wasn't tried on the sites of the TiN or inside that, where it may lie lower. An optimiser of ours then relaxed on r²SCAN's forces the forms that might be lowest, and the forms and saddles of the lowest routes, aiming at 0.03 eV/Å, on 3 k-points and with a Gaussian smearing of 0.25 eV. Those runs had no spin. Hops in which atoms pass from site to site in a ring round the cell, or that take an antisite about half its width from the rest of the defect, were left out. Each relaxed hop was traced from end to end, in steps that move no atom by more than about 0.7 Å, so a short one may have no points but its ends and its top. No frequencies were calculated. Each energy is a single point on 24 k-points, with a search for lower electronic states, extrapolated from a smearing of 0.15 eV. There the program solves a few k-points and interpolates to the rest, and the search's trials take a coarser mesh. The other methods are such single points on r²SCAN's deciding structures, on 24 k-points, scaled to their own volume of CoSi: PBEsol (480 eV, lengths × 1.0007) and RPBE (480 eV, lengths × 1.0174). Lengths, charges and moments are r²SCAN's. A route is a chain of hops that carries H on without end, at least partly along the named direction, and its migration barrier is its highest point over that defect's lowest form. Each migration barrier counts from the lowest state in its own cell, so where the interface binds the mover it can have a higher one than the crystal and still carry more.", "known_errors": "In random cases without a gap, a second search, twice as hard and on another potential, changed the easiest direction's value by 0.03 eV on average (2% of the mean value), and by over 0.1 eV in 4 of 32, and the other direction's by 0.02 eV on average (1% of the mean value), and by over 0.1 eV in 3 of 32. In tests, mostly of metals' grain boundaries, a new search in a cell of about twice the area changed the easiest direction's value by 0.15 eV on average (8% of the mean value), and by over 0.1 eV in 7 of 12, and the other direction's by 0.13 eV on average (6% of the mean value), and by over 0.1 eV in 3 of 11. One ordered boundary or interface at 0 K isn't a real one, which is more disordered and has many routes.", "lab_check": "This sort missed its lab check, of activation energies along wires' interfaces. Differences between liners or caps were off by 0.39 eV, or 128% of their measured size. Real liners and caps are often amorphous, and ours are crystals.", "clean_interface": {"method": "r²SCAN", "surface_cells_of_wire_and_partner": [6, 15], "angle_between_their_shortest_lattice_vectors_deg": 0.0, "wire_strain_percent": 0, "partner_principal_strains_percent": [1.5, -2.4], "wire_thickness_A": 13.5, "partner_thickness_A": 8.8, "wire_atoms_in_a_full_layer": 24, "wire_atoms_added_at_the_interface": 0, "wires_outer_layers": [{"atoms": 24, "spacing_from_the_partners_first_layer_A": 2.03}], "pairs_across_the_interface": {"Co-N": {"shortest_A": 1.83, "within_2.36_A": {"pairs_per_nm2": 7.8, "mean_A": 1.98}}, "Co-Ti": {"shortest_A": 2.67, "within_3.43_A": {"pairs_per_nm2": 9.5, "mean_A": 3.05}}, "Si-N": {"shortest_A": 1.73, "within_2.18_A": {"pairs_per_nm2": 6.9, "mean_A": 1.8}}, "Si-Ti": {"shortest_A": 2.82, "within_3.25_A": {"pairs_per_nm2": 9.5, "mean_A": 3.06}}}, "work_of_separation_J_m2": 1.67, "work_of_adhesion_against_a_perfect_face_J_m2": 1.67, "work_of_parting_one_layer_within_the_wire_J_m2": 3.31, "doubts": ["Some of these results are doubtful; see the notes after them."], "found_by": "learned potentials' searches over translations and the number of the wire's formula units, with the lowest forms relaxed in r²SCAN. The orientation and termination were chosen, and the interface was kept sharp.", "notes_on_the_results": {"doubts": ["It has an electronic state 0.53 eV a cell below the one in which it was relaxed."]}}, "doubts": ["Some of these results are doubtful; see the notes after them."], "in_the_perfect_crystal": [{"defect": "H as an interstitial", "searched": {"PET-MAD": {"starts": 31, "forms": 3, "paths": 49}, "r²SCAN": {"forms": 1, "paths": 1, "further_tops_looked_at": 8}}, "forms": [{"form": "A", "H": {"neighbours_A": {"Co": [1.65, 1.65, 1.65]}, "next_atom_beyond_those_A": 2.07, "Voronoi_volume_A3": 6.2, "Bader_charge_e": -0.28}, "over_the_lowest_form_eV": {"r²SCAN": 0.0}}], "main_hops": [{"hop": 1, "between_forms": ["A", "A"], "atoms_that_move_A": [["H", 2.86]], "H_at_the_top": {"neighbours_A": {"Co": [1.44, 2.0], "Si": [1.65, 1.72]}, "next_atom_beyond_those_A": 2.38, "Voronoi_volume_A3": 6.6, "Bader_charge_e": -0.59}, "top_over_its_two_ends_eV": {"r²SCAN": [0.95, 0.95]}, "top_over_the_lowest_form_eV": {"r²SCAN": 0.95}}], "lowest_route_in_any_direction": {"hops_in_a_repeat": 2, "repeat_A": 4.38, "highest_hop": 1, "migration_barrier_eV": {"r²SCAN": 0.95, "PBEsol": 0.98, "RPBE": 0.86}}}], "at_the_interface": [{"defect": "H as an interstitial", "searched": {"PET-MAD": {"starts": 224, "forms": 84, "paths": 580}, "r²SCAN": {"forms": 32, "paths": 23, "further_tops_looked_at": 53}}, "forms": [{"form": "A", "H": {"height_A": -1.48, "neighbours_A": {"Co": [1.62, 1.64, 1.85]}, "next_atom_beyond_those_A": 2.42, "Voronoi_volume_A3": 9.2, "Bader_charge_e": -0.26, "moment_muB": 0.0}, "atoms_between_sites": ["H", "Si"], "host_atoms_well_off_their_sites": 1, "over_the_lowest_form_eV": {"r²SCAN": 0.0}}, {"form": "B", "H": {"height_A": 0.06, "neighbours_A": {"N": [1.05]}, "next_atom_beyond_those_A": 1.96, "Voronoi_volume_A3": 8.2, "Bader_charge_e": 0.34, "moment_muB": -0.01}, "over_the_lowest_form_eV": {"r²SCAN": 0.21}}, {"form": "C", "H": {"height_A": -0.68, "neighbours_A": {"Co": [1.53, 1.67]}, "next_atom_beyond_those_A": 2.06, "Voronoi_volume_A3": 8.0, "Bader_charge_e": -0.26, "moment_muB": -0.01}, "over_the_lowest_form_eV": {"r²SCAN": 0.31}}, {"form": "D", "H": {"height_A": -0.0, "neighbours_A": {"N": [1.05]}, "next_atom_beyond_those_A": 1.88, "Voronoi_volume_A3": 8.3, "Bader_charge_e": 0.34, "moment_muB": -0.0}, "over_the_lowest_form_eV": {"r²SCAN": 0.31}}, {"form": "E", "H": {"height_A": -0.68, "neighbours_A": {"Co": [1.52, 1.63]}, "next_atom_beyond_those_A": 1.93, "Voronoi_volume_A3": 7.6, "Bader_charge_e": -0.18, "moment_muB": -0.0}, "over_the_lowest_form_eV": {"r²SCAN": 0.45}}, {"form": "F", "H": {"height_A": -2.84, "neighbours_A": {"Co": [1.57, 1.58]}, "next_atom_beyond_those_A": 1.89, "Voronoi_volume_A3": 7.6, "Bader_charge_e": -0.36, "moment_muB": 0.0}, "over_the_lowest_form_eV": {"r²SCAN": 0.77}}, {"form": "G", "H": {"height_A": -0.71, "neighbours_A": {"Co": [1.59, 1.65]}, "next_atom_beyond_those_A": 1.85, "Voronoi_volume_A3": 7.5, "Bader_charge_e": -0.25, "moment_muB": -0.0}, "over_the_lowest_form_eV": {"r²SCAN": 0.8}}, {"form": "H", "H": {"height_A": -2.28, "neighbours_A": {"Co": [1.58, 1.64, 1.65]}, "next_atom_beyond_those_A": 2.05, "Voronoi_volume_A3": 6.0, "Bader_charge_e": -0.3, "moment_muB": -0.0}, "over_the_lowest_form_eV": {"r²SCAN": 0.92}}, {"form": "I", "H": {"height_A": -1.89, "neighbours_A": {"Co": [1.6, 1.62], "Si": [1.79, 2.02]}, "next_atom_beyond_those_A": 2.51, "Voronoi_volume_A3": 7.9, "Bader_charge_e": -0.43, "moment_muB": 0.0}, "over_the_lowest_form_eV": {"r²SCAN": 0.92}}, {"form": "J", "H": {"height_A": -2.05, "neighbours_A": {"Co": [1.58, 1.61], "Si": [1.77, 1.92]}, "next_atom_beyond_those_A": 2.42, "Voronoi_volume_A3": 7.4, "Bader_charge_e": -0.48, "moment_muB": -0.0}, "over_the_lowest_form_eV": {"r²SCAN": 0.96}}], "main_hops": [{"hop": 1, "between_forms": ["F", "I"], "atoms_that_move_A": [["H", 1.48]], "H_at_the_top": {"height_A": -2.47, "neighbours_A": {"Co": [1.5], "Si": [1.72, 1.87]}, "next_atom_beyond_those_A": 2.21, "Voronoi_volume_A3": 7.8, "Bader_charge_e": -0.51, "moment_muB": -0.0}, "top_over_its_two_ends_eV": {"r²SCAN": [0.34, 0.18]}, "top_over_the_lowest_form_eV": {"r²SCAN": 1.1}}, {"hop": 2, "between_forms": ["D", "G"], "atoms_that_move_A": [["H", 3.04]], "H_at_the_top": {"height_A": -0.4, "neighbours_A": {"Co": [1.52], "Si": [1.62]}, "next_atom_beyond_those_A": 2.01, "Voronoi_volume_A3": 8.2, "Bader_charge_e": -0.45, "moment_muB": -0.0}, "top_over_its_two_ends_eV": {"r²SCAN": [0.86, 0.37]}, "top_over_the_lowest_form_eV": {"r²SCAN": 1.17}}, {"hop": 3, "between_forms": ["J", "H"], "atoms_that_move_A": [["H", 1.65]], "H_at_the_top": {"height_A": -2.23, "neighbours_A": {"Co": [1.51, 1.52], "Si": [1.66]}, "next_atom_beyond_those_A": 2.37, "Voronoi_volume_A3": 7.1, "Bader_charge_e": -0.51, "moment_muB": -0.0}, "top_over_its_two_ends_eV": {"r²SCAN": [0.25, 0.29]}, "top_over_the_lowest_form_eV": {"r²SCAN": 1.21}}, {"hop": 4, "between_forms": ["H", "E"], "atoms_that_move_A": [["H", 1.84]], "H_at_the_top": {"height_A": -1.84, "neighbours_A": {"Co": [1.49, 1.51], "Si": [1.67]}, "next_atom_beyond_those_A": 2.23, "Voronoi_volume_A3": 6.9, "Bader_charge_e": -0.51, "moment_muB": -0.0}, "top_over_its_two_ends_eV": {"r²SCAN": [0.3, 0.78]}, "top_over_the_lowest_form_eV": {"r²SCAN": 1.22}}], "lowest_route_along_[100]": {"hops_in_a_repeat": 12, "repeat_A": {"[100]": 4.38, "[010]": 13.15}, "highest_hop": 4, "migration_barrier_eV": {"r²SCAN": 1.22, "PBEsol": 1.04}}, "lowest_route_along_[010]": {"hops_in_a_repeat": 12, "repeat_A": {"[100]": 4.38, "[010]": 13.15}, "highest_hop": 4, "migration_barrier_eV": {"r²SCAN": 1.22, "PBEsol": 1.04}}}], "result": {"in the perfect crystal": {"migration_barrier_eV": {"r²SCAN": 0.95, "PBEsol": 0.98, "RPBE": 0.86}}, "along [100]": {"migration_barrier_eV": {"r²SCAN": 1.22, "PBEsol": 1.04}}, "along [010]": {"migration_barrier_eV": {"r²SCAN": 1.22, "PBEsol": 1.04}}, "segregation_energy_eV_negative_if_bound": {"r²SCAN": -1.03, "PBEsol": -0.83}, "easiest_top_over_the_lowest_state_in_the_perfect_crystal_eV": {"r²SCAN": 0.19, "PBEsol": 0.21}, "easiest_direction_less_the_perfect_crystal_eV": {"r²SCAN": 0.28, "PBEsol": 0.06}, "agreement": "The methods agree on the sign. In r²SCAN and PBEsol the migration barrier is higher along the interface. They span 0.22 eV, or 79% of the largest.", "with_the_segregation_energy_counted": {"about": "That difference plus the segregation energy is the change in the activation energy of the flux that this defect carries, while it's dilute and in equilibrium with the perfect crystal. A strongly bound one soon fills its sites, and then gains less. Another defect may carry more.", "easiest_direction_less_the_perfect_crystal_eV": {"r²SCAN": -0.76, "PBEsol": -0.77}, "agreement": "The methods agree on the sign. In r²SCAN and PBEsol that flux has a lower activation energy along the interface. They span 0.01 eV, or 1% of the largest."}, "log10_rates": {"about": "The common logarithm of (kT/h) exp(−E/kT), per second, with that migration barrier as E. The prefactor is assumed, and entropies and correlation are left out, so it may be off by a few powers of ten. It's for a defect that is already there.", "at_100_C": {"easiest direction": {"r²SCAN": -3.6, "PBEsol": -1.2, "spread": 2.4}, "perfect crystal": {"r²SCAN": 0.1, "PBEsol": -0.3, "RPBE": 1.3, "spread": 1.6}}, "at_400_C": {"easiest direction": {"r²SCAN": 4.0, "PBEsol": 5.4, "spread": 1.4}, "perfect crystal": {"r²SCAN": 6.0, "PBEsol": 5.8, "RPBE": 6.7, "spread": 0.9}}}}, "structures": {"of": "H as an interstitial, at the interface, relaxed in r²SCAN", "cell_A": [[8.7644, 0.0, 0.0], [-4.3822, 13.1466, 0.0], [0.7467, -0.1852, 22.2947]], "interface_at_z_A": 11.15, "symbols": "Co Co Co Co Co Co Si Si Si Si Si Si Si Si Si Si Si Si Co Co Co Co Co Co Ti Ti Ti Ti Ti Ti Ti Ti Ti Ti Ti Ti Ti Ti Ti N N N N N N N N N N N N N N N Co Co Co Co Co Co Si Si Si Si Si Si Si Si Si Si Si Si Co Co Co Co Co Co Co Co Co Co Co Co Si Si Si Si Si Si Si Si Si Si Si Si Co Co Co Co Co Co Co Co Co Co Co Co Si Si Si Si Si Si Si Si Si Si Si Si Co Co Co Co Co Co Co Co Co Co Co Co Si Si Si Si Si Si Si Si Si Si Si Si Co Co Co Co Co Co Co Co Co Co Co Co Si Si Si Si Si Si Si Si Si Si Si Si Co Co Co Co Co Co N N N N N N N N N N N N N N N Ti Ti Ti Ti Ti Ti Ti Ti Ti Ti Ti Ti Ti Ti Ti N N N N N N N N N N N N N N N Ti Ti Ti Ti Ti Ti Ti Ti Ti Ti Ti Ti Ti Ti Ti N N N N N N N N N N N N N N N H", "lowest_form_A": [[2.19, 0.26, 20.64], [2.17, 4.98, 20.78], [2.13, 9.24, 20.64], [6.23, 0.25, 20.74], [6.24, 5.01, 20.77], [-2.13, 9.06, 20.65], [-3.1, 11.27, 20.81], [1.3, 2.8, 20.68], [1.28, 7.08, 20.81], [0.89, 11.25, 20.68], [5.29, 2.73, 20.65], [5.33, 7.13, 20.63], [4.17, 0.26, 21.62], [4.19, 4.74, 21.66], [4.22, 9.08, 21.67], [8.55, 0.3, 20.89], [-0.21, 4.94, 20.76], [-0.11, 9.06, 21.65], [-1.06, 11.27, 21.85], [3.29, 2.58, 21.79], [3.35, 7.0, 21.85], [3.39, 11.31, 21.54], [7.63, 2.66, 21.03], [-0.96, 6.96, 21.7], [0.03, 7.05, 18.05], [7.4, 4.31, 18.06], [-1.31, 9.66, 18.14], [5.98, 6.96, 17.9], [4.49, 4.38, 17.97], [-2.78, 12.29, 18.07], [4.48, 9.56, 18.07], [3.06, 6.92, 18.03], [1.6, 4.38, 18.03], [0.09, 1.75, 17.89], [3.06, 12.15, 18.19], [1.58, 9.6, 18.06], [6.02, 1.68, 18.02], [0.12, 12.3, 17.92], [3.07, 1.72, 18.06], [-1.41, 7.95, 19.09], [5.95, 5.24, 18.94], [-2.85, 10.47, 19.24], [4.56, 7.7, 19.06], [3.01, 5.2, 19.04], [8.91, 0.1, 19.11], [3.03, 10.43, 19.18], [1.57, 7.88, 19.21], [0.08, 5.27, 19.01], [7.46, 2.6, 19.04], [5.96, -0.02, 18.96], [0.19, 10.66, 19.1], [4.57, 2.64, 19.04], [3.08, 0.03, 19.01], [1.53, 2.6, 18.97], [4.81, 10.56, 0.63], [0.28, 1.78, 0.3], [0.42, 6.21, 0.64], [0.46, 10.62, 0.64], [4.83, 1.88, 0.51], [4.82, 6.25, 0.67], [-3.14, 12.88, 0.64], [1.23, 4.11, 0.64], [1.29, 8.5, 0.72], [1.32, 12.83, 0.61], [5.76, 4.09, 0.54], [5.7, 8.44, 0.67], [-1.68, 10.63, 1.57], [2.68, 1.86, 1.49], [2.69, 6.25, 1.56], [2.66, 10.69, 1.47], [7.02, 1.89, 1.29], [-1.69, 6.22, 1.46], [-0.82, 12.8, 1.56], [3.59, 4.01, 1.55], [3.57, 8.43, 1.6], [3.54, 12.8, 1.53], [-0.84, 3.97, 1.55], [-0.82, 8.4, 1.58], [1.34, 0.58, 2.8], [1.35, 4.92, 2.81], [1.36, 9.35, 2.84], [5.74, 0.58, 2.77], [5.75, 4.92, 2.79], [5.74, 9.33, 2.84], [4.86, 11.49, 2.86], [0.47, 2.68, 2.83], [0.5, 7.08, 2.87], [0.5, 11.5, 2.87], [4.89, 2.69, 2.82], [4.89, 7.07, 2.87], [3.5, 0.52, 3.68], [3.51, 4.88, 3.67], [3.49, 9.31, 3.7], [7.86, 0.54, 3.65], [-0.88, 4.88, 3.67], [-0.87, 9.29, 3.7], [-1.75, 11.54, 3.74], [2.62, 2.74, 3.71], [2.63, 7.14, 3.73], [2.63, 11.55, 3.72], [7.0, 2.74, 3.71], [-1.74, 7.13, 3.72], [4.81, 10.64, 5.01], [0.43, 1.84, 4.99], [0.45, 6.22, 4.99], [0.44, 10.64, 5.01], [4.83, 1.84, 5.0], [4.84, 6.22, 4.98], [-3.08, 12.85, 5.05], [1.31, 4.07, 5.03], [1.32, 8.48, 5.05], [1.3, 12.85, 5.08], [5.7, 4.06, 5.04], [5.71, 8.48, 5.03], [-1.66, 10.69, 5.89], [2.7, 1.88, 5.86], [2.7, 6.28, 5.85], [2.67, 10.69, 5.89], [7.05, 1.89, 5.88], [-1.67, 6.28, 5.85], [-0.82, 12.8, 5.96], [3.56, 4.01, 5.89], [3.56, 8.44, 5.9], [3.52, 12.8, 5.93], [-0.84, 4.03, 5.91], [-0.8, 8.45, 5.92], [1.38, 0.57, 7.17], [1.4, 4.95, 7.15], [1.37, 9.4, 7.15], [5.74, 0.58, 7.21], [5.78, 4.95, 7.16], [5.78, 9.38, 7.12], [4.87, 11.52, 7.22], [0.52, 2.73, 7.18], [0.54, 7.14, 7.23], [0.47, 11.48, 7.42], [4.87, 2.69, 7.31], [4.91, 7.11, 7.16], [3.53, 0.53, 8.14], [3.51, 4.85, 8.03], [3.43, 9.26, 8.06], [7.83, 0.48, 8.1], [-0.86, 4.91, 8.1], [-0.78, 9.32, 8.13], [-1.74, 11.49, 8.18], [2.67, 2.74, 8.11], [2.64, 7.14, 8.06], [2.48, 11.57, 8.42], [7.01, 2.81, 8.15], [-1.69, 7.1, 8.02], [4.76, 10.6, 9.22], [0.4, 1.89, 9.19], [0.57, 6.2, 9.3], [0.37, 10.52, 10.01], [4.85, 1.86, 9.57], [4.84, 6.2, 9.18], [-3.13, 12.9, 9.41], [1.37, 4.09, 9.4], [1.31, 8.22, 10.29], [1.24, 12.83, 10.15], [5.75, 4.18, 9.43], [5.7, 8.53, 9.21], [-2.0, 10.49, 10.38], [2.37, 1.9, 10.35], [2.77, 6.08, 10.22], [2.79, 10.35, 10.35], [7.13, 1.86, 10.24], [5.85, 6.93, 11.09], [-1.08, 12.86, 10.28], [3.6, 3.93, 10.38], [3.68, 8.19, 10.16], [3.65, 12.88, 10.38], [-0.63, 4.08, 10.44], [-1.02, 8.29, 10.17], [7.38, 2.65, 11.81], [1.6, 13.01, 11.93], [5.92, 5.43, 12.02], [4.49, 2.68, 11.81], [3.03, -0.01, 12.08], [4.54, 7.82, 11.97], [3.03, 5.26, 11.83], [1.64, 2.45, 11.92], [8.91, -0.06, 12.02], [3.0, 10.48, 12.07], [1.53, 7.84, 12.04], [0.07, 5.16, 11.93], [0.16, 10.51, 11.99], [-1.5, 7.77, 11.98], [-2.74, 10.47, 12.0], [0.16, 3.44, 12.91], [7.44, 0.82, 12.95], [-1.29, 6.05, 13.1], [5.92, 3.57, 12.96], [4.52, 0.96, 12.85], [5.94, 8.79, 13.2], [4.43, 6.1, 13.19], [3.03, 3.5, 12.96], [1.58, 0.81, 13.11], [4.53, 11.4, 12.98], [3.06, 8.71, 13.0], [1.5, 6.06, 13.0], [1.56, 11.34, 13.14], [0.02, 8.76, 12.9], [-1.3, 11.43, 12.99], [7.42, 4.33, 14.26], [5.95, 1.74, 14.21], [5.95, 7.01, 14.36], [4.47, 4.35, 14.27], [3.07, 1.74, 14.27], [4.48, 9.62, 14.33], [2.99, 7.0, 14.32], [1.56, 4.33, 14.25], [0.1, 1.72, 14.27], [3.05, 12.24, 14.3], [1.56, 9.59, 14.33], [0.11, 6.99, 14.31], [0.12, 12.24, 14.33], [-1.33, 9.62, 14.33], [-2.8, 12.22, 14.33], [0.1, 5.2, 15.53], [7.41, 2.64, 15.43], [-1.34, 7.87, 15.53], [5.95, 5.26, 15.5], [4.5, 2.63, 15.45], [-2.8, 10.49, 15.57], [4.46, 7.87, 15.57], [3.02, 5.23, 15.49], [1.57, 2.6, 15.48], [8.86, -0.06, 15.56], [3.07, 10.49, 15.57], [1.57, 7.87, 15.52], [5.98, 0.0, 15.49], [0.09, 10.47, 15.55], [3.06, -0.02, 15.51], [-1.32, 6.11, 16.72], [5.97, 3.48, 16.68], [5.96, 8.77, 16.77], [4.47, 6.09, 16.72], [3.03, 3.48, 16.71], [4.49, 11.36, 16.82], [3.02, 8.72, 16.8], [1.55, 6.12, 16.74], [0.1, 3.49, 16.69], [7.42, 0.86, 16.69], [1.61, 11.38, 16.74], [0.11, 8.77, 16.79], [4.51, 0.9, 16.7], [-1.35, 11.38, 16.77], [1.59, 0.85, 16.73], [7.84, 6.75, 9.67]], "top_of_the_easiest_route_A": [[2.19, 0.26, 20.64], [2.17, 4.98, 20.78], [2.13, 9.24, 20.64], [6.23, 0.25, 20.74], [6.24, 5.01, 20.77], [-2.13, 9.06, 20.65], [-3.1, 11.27, 20.81], [1.3, 2.8, 20.68], [1.28, 7.08, 20.81], [0.89, 11.25, 20.68], [5.29, 2.73, 20.65], [5.33, 7.13, 20.63], [4.17, 0.26, 21.62], [4.19, 4.74, 21.66], [4.22, 9.08, 21.67], [8.55, 0.3, 20.89], [-0.21, 4.94, 20.76], [-0.11, 9.06, 21.65], [-1.06, 11.27, 21.85], [3.29, 2.58, 21.79], [3.35, 7.0, 21.85], [3.39, 11.31, 21.54], [7.63, 2.66, 21.03], [-0.96, 6.96, 21.7], [0.03, 7.05, 18.05], [7.4, 4.31, 18.06], [-1.31, 9.66, 18.14], [5.98, 6.96, 17.9], [4.49, 4.38, 17.97], [-2.78, 12.29, 18.07], [4.48, 9.56, 18.07], [3.06, 6.92, 18.03], [1.6, 4.38, 18.03], [0.09, 1.75, 17.89], [3.06, 12.15, 18.19], [1.58, 9.6, 18.06], [6.02, 1.68, 18.02], [0.12, 12.3, 17.92], [3.07, 1.72, 18.06], [-1.41, 7.95, 19.09], [5.95, 5.24, 18.94], [-2.85, 10.47, 19.24], [4.56, 7.7, 19.06], [3.01, 5.2, 19.04], [8.91, 0.1, 19.11], [3.03, 10.43, 19.18], [1.57, 7.88, 19.21], [0.08, 5.27, 19.01], [7.46, 2.6, 19.04], [5.96, -0.02, 18.96], [0.19, 10.66, 19.1], [4.57, 2.64, 19.04], [3.08, 0.03, 19.01], [1.53, 2.6, 18.97], [4.81, 10.54, 0.63], [0.27, 1.77, 0.3], [0.41, 6.2, 0.63], [0.45, 10.61, 0.64], [4.82, 1.87, 0.51], [4.82, 6.24, 0.68], [-3.14, 12.87, 0.64], [1.23, 4.1, 0.64], [1.28, 8.49, 0.72], [1.31, 12.82, 0.61], [5.75, 4.08, 0.54], [5.69, 8.43, 0.68], [-1.7, 10.61, 1.57], [2.67, 1.84, 1.48], [2.68, 6.24, 1.56], [2.66, 10.67, 1.47], [7.01, 1.87, 1.28], [-1.7, 6.2, 1.46], [-0.83, 12.78, 1.56], [3.58, 4.0, 1.55], [3.56, 8.41, 1.6], [3.53, 12.78, 1.53], [-0.85, 3.96, 1.54], [-0.83, 8.38, 1.58], [1.32, 0.55, 2.79], [1.33, 4.9, 2.81], [1.34, 9.33, 2.85], [5.73, 0.55, 2.77], [5.74, 4.9, 2.79], [5.72, 9.3, 2.85], [4.85, 11.45, 2.86], [0.45, 2.65, 2.81], [0.48, 7.06, 2.88], [0.48, 11.46, 2.88], [4.88, 2.66, 2.81], [4.88, 7.05, 2.87], [3.48, 0.48, 3.68], [3.49, 4.85, 3.67], [3.48, 9.27, 3.71], [7.85, 0.5, 3.64], [-0.9, 4.86, 3.66], [-0.89, 9.25, 3.72], [-1.77, 11.49, 3.76], [2.6, 2.7, 3.7], [2.62, 7.11, 3.74], [2.62, 11.5, 3.73], [6.99, 2.7, 3.7], [-1.76, 7.1, 3.73], [4.8, 10.59, 5.03], [0.42, 1.8, 4.97], [0.43, 6.2, 5.01], [0.42, 10.6, 5.02], [4.81, 1.79, 4.98], [4.81, 6.18, 4.99], [-3.1, 12.81, 5.04], [1.29, 4.04, 5.01], [1.29, 8.44, 5.07], [1.29, 12.81, 5.06], [5.68, 4.02, 5.01], [5.69, 8.44, 5.06], [-1.69, 10.63, 5.91], [2.67, 1.83, 5.84], [2.67, 6.24, 5.86], [2.65, 10.65, 5.9], [7.04, 1.84, 5.85], [-1.69, 6.24, 5.86], [-0.84, 12.75, 5.94], [3.53, 3.96, 5.87], [3.54, 8.4, 5.93], [3.52, 12.75, 5.92], [-0.85, 3.99, 5.88], [-0.84, 8.4, 5.95], [1.36, 0.52, 7.17], [1.35, 4.91, 7.15], [1.34, 9.35, 7.17], [5.72, 0.52, 7.19], [5.76, 4.87, 7.12], [5.77, 9.31, 7.19], [4.86, 11.46, 7.23], [0.5, 2.68, 7.15], [0.49, 7.1, 7.28], [0.45, 11.44, 7.42], [4.85, 2.62, 7.25], [4.89, 7.04, 7.16], [3.51, 0.47, 8.11], [3.45, 4.78, 7.98], [3.4, 9.24, 8.08], [7.81, 0.43, 8.09], [-0.88, 4.86, 8.06], [-0.78, 9.24, 8.19], [-1.75, 11.44, 8.18], [2.64, 2.68, 8.09], [2.6, 7.1, 8.08], [2.46, 11.54, 8.42], [7.01, 2.74, 8.09], [-1.77, 7.06, 8.09], [4.74, 10.58, 9.24], [0.39, 1.84, 9.17], [0.5, 6.16, 9.34], [0.33, 10.49, 10.02], [4.83, 1.79, 9.48], [4.78, 6.0, 9.15], [-3.14, 12.86, 9.41], [1.33, 4.04, 9.38], [1.27, 8.18, 10.3], [1.23, 12.82, 10.16], [5.68, 3.99, 9.38], [5.78, 8.6, 9.39], [-1.99, 10.58, 10.41], [2.34, 1.87, 10.36], [2.71, 6.02, 10.22], [2.75, 10.36, 10.37], [7.12, 1.84, 10.22], [6.8, 5.98, 10.37], [-1.09, 12.85, 10.28], [3.58, 3.86, 10.4], [3.62, 8.21, 10.24], [3.64, 12.86, 10.39], [-0.68, 4.05, 10.38], [-1.04, 8.12, 10.27], [7.38, 2.65, 11.8], [1.6, 13.02, 11.93], [6.02, 5.44, 11.95], [4.49, 2.7, 11.86], [3.04, 0.0, 12.08], [4.47, 7.94, 12.0], [3.03, 5.25, 11.82], [1.64, 2.47, 11.93], [8.91, -0.05, 12.02], [2.99, 10.53, 12.08], [1.53, 7.85, 12.05], [0.06, 5.17, 11.94], [0.16, 10.54, 12.0], [-1.35, 7.9, 12.1], [-2.74, 10.51, 12.01], [0.15, 3.48, 12.88], [7.44, 0.85, 12.95], [-1.31, 6.17, 13.12], [5.94, 3.56, 12.98], [4.52, 0.98, 12.86], [5.96, 8.76, 13.05], [4.53, 6.21, 12.97], [3.04, 3.51, 12.98], [1.58, 0.83, 13.1], [4.53, 11.42, 13.0], [3.06, 8.74, 13.01], [1.51, 6.09, 13.01], [1.56, 11.38, 13.15], [0.09, 8.83, 12.97], [-1.29, 11.45, 13.02], [7.43, 4.36, 14.26], [5.96, 1.76, 14.22], [5.95, 7.03, 14.31], [4.49, 4.41, 14.23], [3.07, 1.75, 14.28], [4.5, 9.64, 14.33], [3.02, 7.0, 14.29], [1.57, 4.34, 14.25], [0.1, 1.73, 14.28], [3.06, 12.26, 14.31], [1.57, 9.62, 14.37], [0.14, 7.0, 14.34], [0.12, 12.26, 14.35], [-1.33, 9.65, 14.35], [-2.8, 12.23, 14.34], [0.11, 5.21, 15.54], [7.42, 2.65, 15.44], [-1.33, 7.9, 15.54], [5.95, 5.27, 15.48], [4.51, 2.62, 15.47], [-2.8, 10.5, 15.57], [4.47, 7.87, 15.54], [3.05, 5.25, 15.47], [1.58, 2.62, 15.48], [8.87, -0.05, 15.56], [3.06, 10.5, 15.59], [1.57, 7.88, 15.54], [5.98, 0.04, 15.48], [0.11, 10.49, 15.57], [3.05, 0.0, 15.51], [-1.32, 6.13, 16.71], [5.97, 3.5, 16.68], [5.97, 8.77, 16.76], [4.48, 6.1, 16.71], [3.03, 3.49, 16.7], [4.5, 11.37, 16.82], [3.03, 8.73, 16.8], [1.56, 6.12, 16.74], [0.11, 3.5, 16.69], [7.42, 0.87, 16.69], [1.61, 11.39, 16.75], [0.11, 8.78, 16.8], [4.51, 0.91, 16.71], [-1.36, 11.39, 16.77], [1.59, 0.86, 16.73], [4.54, 7.49, 9.31]]}, "notes_on_the_results": {"doubts": ["For H as an interstitial, at the interface: its lowest form also has Si of the clean cell over 0.7 Å from any site, as when the guest pushes an atom aside or takes its place, or the other material flexes. Its routes don't pass that form, so its barriers assume equilibrium between the forms, and leaving it may take more.", "For H as an interstitial, at the interface: in r²SCAN, the cell without the defect is magnetic, which may be an artefact.", "For H as an interstitial, at the interface: the final single point at its lowest form is magnetic, which lowers it by 0.80 eV in r²SCAN, and it wasn't relaxed in that state.", "For H as an interstitial, at the interface: the final single point at its highest point along [100] is magnetic, which lowers it by 0.59 eV in r²SCAN, and it wasn't relaxed in that state.", "For H as an interstitial, at the interface: the final single points moved its barrier along [100] by +0.19 eV, or 16%, so another route might be lower at their settings.", "For H as an interstitial, at the interface: the final single point at its highest point along [010] is magnetic, which lowers it by 0.59 eV in r²SCAN, and it wasn't relaxed in that state.", "For H as an interstitial, at the interface: the final single points moved its barrier along [010] by +0.19 eV, or 16%, so another route might be lower at their settings.", "In RPBE, no value that counts from the lowest state at the interface is given. Another form or spin state lies over 0.05 eV below r²SCAN's lowest there, in that method.", "r²SCAN gives CoSi moments here that are probably that functional's error, and which have moved its values at such interfaces by up to about 30%. So the other methods are the better guide."]}, "run_times": ["search for forms and paths on the learned potential PET-MAD, 2 runs (250 atoms): 64 to 23,437 s each on 16 vCPUs (AMD EPYC, AMD EPYC 9755).", "r²SCAN relaxations of forms, paths and saddles in the DFT code, 29 runs (250 atoms): 14 to 211 s each on one H100.", "force constants on the learned potential PET-MAD, from which DFT's optimiser starts, 21 runs (250 atoms): 84 to 556 s each on 8 vCPUs (AMD EPYC, AMD EPYC 9755, Intel Xeon).", "search for forms and paths on the learned potential PET-MAD, 25 runs (129 to 250 atoms): 2 to 5,450 s each on 8 vCPUs (AMD EPYC, AMD EPYC 9755, Intel Xeon).", "r²SCAN single point, with a search for lower electronic states, in the DFT code, 16 runs (129 to 250 atoms): 36 to 562 s each on one H100.", "PBEsol stresses of the perfect crystal, for its lattice, in the DFT code (8 atoms): 11 s on 16 vCPUs (AMD EPYC).", "PBEsol single point, with a search for lower electronic states, in the DFT code, 5 runs (129 to 250 atoms): 24 to 44 s each on one H100.", "RPBE stresses of the perfect crystal, for its lattice, in the DFT code (8 atoms): 11 s on 16 vCPUs (AMD EPYC).", "RPBE single point, with a search for lower electronic states, in the DFT code, 4 runs (129 to 250 atoms): 24 to 113 s each on one H100.", "r²SCAN single point, with a search for lower electronic states, in the DFT code, 2 runs (128 to 249 atoms): 32 to 430 s each on one H200.", "RPBE single point, with a search for lower electronic states, in the DFT code, 2 runs (128 to 249 atoms): 22 to 133 s each on one H200.", "r²SCAN relaxations of forms, paths and saddles in the DFT code, 6 runs (129 atoms): 106 to 4,302 s each on 8 vCPUs (AMD EPYC, Intel Xeon).", "PBEsol single point, with a search for lower electronic states, in the DFT code (129 atoms): 242 s on 16 vCPUs (AMD EPYC).", "RPBE single point, with a search for lower electronic states, in the DFT code (129 atoms): 254 s on 16 vCPUs (AMD EPYC).", "PBEsol single point, with a search for lower electronic states, in the DFT code (128 atoms): 23 s on one H200."]}